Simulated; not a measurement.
{"formula": "Ca4TiN4", "space_group": "P-1", "property": "infrared spectrum", "method": {"name": "r²SCAN, from the harmonic vibrations at Γ and the Born charges", "program": "dft", "known_error": "In our tests of r²SCAN on 200 measured infrared and Raman lines of 41 crystals, half of the frequencies were within 1.6% and nine in ten within 7%, soft ones worst, but no intensity was compared with a measurement."}, "notes": ["By symmetry, the optical modes are 27Ag, seen in Raman spectra alone; and 24Au, seen in infrared spectra alone.", "Only a few kinds of bond are examined in naming a mode's motion, so it may also stretch others.", "The lines are at their harmonic, transverse frequencies. Stability away from Γ wasn't calculated. Intensities are areas, averaged over directions and for a mole of the formula as it's written. A relative one has the largest as 100, and is null where symmetry forbids the line. Only the main shares of the kinetic energy are given.", "The remaining notes are on the crystal's structure and ground state.", "The gap in r²SCAN is typically 20 to 30% too narrow, by our tests."], "caution": "Some of these results are doubtful; see the notes after them.", "structure": {"cell": {"a": 5.972, "b": 6.009, "c": 8.957, "alpha": 71.69, "beta": 79.55, "gamma": 67.97}, "sites": [["Ca", "2i", 0.2287, 0.4204, 0.3231], ["Ca", "2i", 0.2358, 0.9543, 0.1063], ["Ca", "2i", 0.2611, 0.7703, 0.5189], ["Ca", "2i", 0.2706, 0.5191, 0.9274], ["Ti", "2i", 0.284, 0.1523, 0.7435], ["N", "2i", 0.0294, 0.2916, 0.8898], ["N", "2i", 0.1186, 0.1674, 0.5718], ["N", "2i", 0.482, 0.3649, 0.696], ["N", "2i", 0.487, 0.824, 0.8639]], "relaxed_in": "r²SCAN", "starting_structure": "a measured one from the Crystallography Open Database"}, "values": {"infrared_active_lines": 24, "strongest_line_cm-1": 539, "its_intensity_km_per_mol": 1910, "total_intensity_km_per_mol": 10237, "highest_polar_longitudinal_frequency_cm-1": 730, "lines": [{"frequency_cm-1": 87, "symmetry": "Ag", "relative_intensity": null, "raman_active": true, "kinetic_energy": "Ca 85%"}, {"frequency_cm-1": 130, "symmetry": "Au", "relative_intensity": 2, "raman_active": false, "kinetic_energy": "Ca 92%"}, {"frequency_cm-1": 140, "symmetry": "Ag", "relative_intensity": null, "raman_active": true, "kinetic_energy": "Ca 90%"}, {"frequency_cm-1": 147, "symmetry": "Au", "relative_intensity": 5, "raman_active": false, "kinetic_energy": "Ca 87%"}, {"frequency_cm-1": 156, "symmetry": "Au", "relative_intensity": 1, "raman_active": false, "kinetic_energy": "Ca 85%"}, {"frequency_cm-1": 167, "symmetry": "Ag", "relative_intensity": null, "raman_active": true, "kinetic_energy": "Ca 67%, Ti 18%, N 15%"}, {"frequency_cm-1": 170, "symmetry": "Ag", "relative_intensity": null, "raman_active": true, "kinetic_energy": "Ca 59%, Ti 24%, N 17%"}, {"frequency_cm-1": 181, "symmetry": "Ag", "relative_intensity": null, "raman_active": true, "kinetic_energy": "Ca 93%"}, {"frequency_cm-1": 191, "symmetry": "Au", "relative_intensity": 3, "raman_active": false, "kinetic_energy": "Ca 92%"}, {"frequency_cm-1": 199, "symmetry": "Ag", "relative_intensity": null, "raman_active": true, "kinetic_energy": "Ca 59%, Ti 22%, N 20%"}, {"frequency_cm-1": 204, "symmetry": "Au", "relative_intensity": 5, "raman_active": false, "kinetic_energy": "Ca 71%, N 28%"}, {"frequency_cm-1": 205, "symmetry": "Ag", "relative_intensity": null, "raman_active": true, "kinetic_energy": "Ca 64%, Ti 22%"}, {"frequency_cm-1": 207, "symmetry": "Au", "relative_intensity": 19, "raman_active": false, "kinetic_energy": "Ca 73%, N 17%"}, {"frequency_cm-1": 215, "symmetry": "Ag", "relative_intensity": null, "raman_active": true, "kinetic_energy": "Ca 85%"}, {"frequency_cm-1": 229, "symmetry": "Au", "relative_intensity": 12, "raman_active": false, "kinetic_energy": "Ca 65%, N 29%"}, {"frequency_cm-1": 235, "symmetry": "Ag", "relative_intensity": null, "raman_active": true, "kinetic_energy": "Ca 82%, N 16%"}, {"frequency_cm-1": 240, "symmetry": "Ag", "relative_intensity": null, "raman_active": true, "kinetic_energy": "Ca 92%"}, {"frequency_cm-1": 241, "symmetry": "Au", "relative_intensity": 5, "raman_active": false, "kinetic_energy": "Ca 83%"}, {"frequency_cm-1": 253, "symmetry": "Au", "relative_intensity": 44, "raman_active": false, "kinetic_energy": "Ca 52%, N 26%, Ti 22%"}, {"frequency_cm-1": 260, "symmetry": "Ag", "relative_intensity": null, "raman_active": true, "kinetic_energy": "Ca 44%, N 29%, Ti 27%"}, {"frequency_cm-1": 265, "symmetry": "Au", "relative_intensity": 14, "raman_active": false, "kinetic_energy": "Ca 78%, N 17%"}, {"frequency_cm-1": 271, "symmetry": "Ag", "relative_intensity": null, "raman_active": true, "kinetic_energy": "N 43%, Ca 42%"}, {"frequency_cm-1": 282, "symmetry": "Au", "relative_intensity": 26, "raman_active": false, "kinetic_energy": "Ca 50%, N 35%"}, {"frequency_cm-1": 291, "symmetry": "Ag", "relative_intensity": null, "raman_active": true, "kinetic_energy": "Ca 68%, N 29%"}, {"frequency_cm-1": 292, "symmetry": "Ag", "relative_intensity": null, "raman_active": true, "kinetic_energy": "Ca 53%, N 33%"}, {"frequency_cm-1": 297, "symmetry": "Au", "relative_intensity": 25, "raman_active": false, "kinetic_energy": "N 46%, Ca 44%"}, {"frequency_cm-1": 303, "symmetry": "Ag", "relative_intensity": null, "raman_active": true, "kinetic_energy": "Ca 68%, N 28%"}, {"frequency_cm-1": 308, "symmetry": "Ag", "relative_intensity": null, "raman_active": true, "kinetic_energy": "Ca 72%, N 27%"}, {"frequency_cm-1": 315, "symmetry": "Au", "relative_intensity": 9, "raman_active": false, "kinetic_energy": "N 54%, Ca 42%"}, {"frequency_cm-1": 326, "symmetry": "Au", "relative_intensity": 14, "raman_active": false, "kinetic_energy": "N 65%, Ca 29%"}, {"frequency_cm-1": 336, "symmetry": "Au", "relative_intensity": 15, "raman_active": false, "kinetic_energy": "N 54%, Ca 44%"}, {"frequency_cm-1": 337, "symmetry": "Ag", "relative_intensity": null, "raman_active": true, "kinetic_energy": "N 58%, Ca 39%"}, {"frequency_cm-1": 358, "symmetry": "Ag", "relative_intensity": null, "raman_active": true, "kinetic_energy": "N 65%, Ca 20%"}, {"frequency_cm-1": 381, "symmetry": "Au", "relative_intensity": 4, "raman_active": false, "kinetic_energy": "N 69%, Ti 20%", "motion": "bends TiN₄ groups"}, {"frequency_cm-1": 392, "symmetry": "Ag", "relative_intensity": null, "raman_active": true, "kinetic_energy": "N 93%", "motion": "bends TiN₄ groups"}, {"frequency_cm-1": 399, "symmetry": "Au", "relative_intensity": 8, "raman_active": false, "kinetic_energy": "N 78%, Ti 18%", "motion": "bends TiN₄ groups"}, {"frequency_cm-1": 406, "symmetry": "Au", "relative_intensity": 6, "raman_active": false, "kinetic_energy": "N 86%", "motion": "bends TiN₄ groups"}, {"frequency_cm-1": 412, "symmetry": "Ag", "relative_intensity": null, "raman_active": true, "kinetic_energy": "N 92%", "motion": "bends TiN₄ groups"}, {"frequency_cm-1": 419, "symmetry": "Ag", "relative_intensity": null, "raman_active": true, "kinetic_energy": "N 91%", "motion": "bends TiN₄ groups"}, {"frequency_cm-1": 442, "symmetry": "Ag", "relative_intensity": null, "raman_active": true, "kinetic_energy": "N 86%", "motion": "bends TiN₄ groups"}, {"frequency_cm-1": 456, "symmetry": "Au", "relative_intensity": 21, "raman_active": false, "kinetic_energy": "N 84%", "motion": "bends TiN₄ groups"}, {"frequency_cm-1": 462, "symmetry": "Ag", "relative_intensity": null, "raman_active": true, "kinetic_energy": "N 92%", "motion": "bends TiN₄ groups"}, {"frequency_cm-1": 478, "symmetry": "Au", "relative_intensity": 15, "raman_active": false, "kinetic_energy": "N 92%", "motion": "bends TiN₄ groups"}, {"frequency_cm-1": 539, "symmetry": "Au", "relative_intensity": 100, "raman_active": false, "kinetic_energy": "N 66%, Ti 33%", "motion": "stretches Ti–N antisymmetrically"}, {"frequency_cm-1": 546, "symmetry": "Ag", "relative_intensity": null, "raman_active": true, "kinetic_energy": "N 70%, Ti 29%", "motion": "stretches Ti–N antisymmetrically"}, {"frequency_cm-1": 562, "symmetry": "Au", "relative_intensity": 85, "raman_active": false, "kinetic_energy": "N 76%, Ti 23%", "motion": "stretches Ti–N antisymmetrically"}, {"frequency_cm-1": 571, "symmetry": "Ag", "relative_intensity": null, "raman_active": true, "kinetic_energy": "N 68%, Ti 30%", "motion": "stretches Ti–N antisymmetrically"}, {"frequency_cm-1": 594, "symmetry": "Au", "relative_intensity": 93, "raman_active": false, "kinetic_energy": "N 70%, Ti 29%", "motion": "stretches Ti–N antisymmetrically"}, {"frequency_cm-1": 670, "symmetry": "Ag", "relative_intensity": null, "raman_active": true, "kinetic_energy": "N 75%, Ti 24%", "motion": "stretches Ti–N antisymmetrically"}, {"frequency_cm-1": 708, "symmetry": "Ag", "relative_intensity": null, "raman_active": true, "kinetic_energy": "N 99%", "motion": "stretches Ti–N symmetrically"}, {"frequency_cm-1": 717, "symmetry": "Au", "relative_intensity": 4, "raman_active": false, "kinetic_energy": "N 97%", "motion": "stretches Ti–N symmetrically"}]}, "ground_state": {"method": "r²SCAN", "program": "dft", "energy_above_hull_meV_per_atom": 0, "magnetic_order": "none"}, "notes_on_the_results": {"notes": ["The second strongest line, at 594 cm⁻¹, is 93% as strong as the strongest, so a small error could make them change places.", "The Born charges, as means over directions and each element's atoms, are 2.30 for Ca, 2.71 for Ti and −2.98 for N. A line's dipole needn't follow from the mean Born charges, since their principal values run from 1.72 to 2.81 for Ca and from −4.39 to −2.20 for N."]}, "run_times": {"this_property": ["r²SCAN DFPT Γ-point phonons, permittivity and Born charges with their ground state (18 atoms, 60 k-points, further k-points of its own for the field's response): 84 s on 16 vCPUs (AMD EPYC)."]}}